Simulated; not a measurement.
{"title": "A matched pair for the selective deposition of Si: SiHCl₃, with no inhibitor, on bare Si and on SiOCH", "precursor": "SiHCl₃ [trichlorosilane]", "series": ["Selective deposition: each precursor, with no inhibitor, on two surfaces. The first is bare Si(100), with buckled dimers (p(2×2)), and the second is methylated amorphous SiO₂ (a model of SiOCH), with 2.8 Si–CH₃ and 1.4 OH per nm²", "Selective deposition: SiHCl₃ [trichlorosilane], with no inhibitor, on two surfaces. The first is bare Si(100), with buckled dimers (p(2×2)), and the second is each member in turn"], "method": "Plane-wave PAW DFT, on periodic slabs. Learned potentials quenched any glass and proposed the poses and paths, and r²SCAN+rVV10 refined the lowest, so it gives the structures, bond lengths and charges. The other functionals' energies are single points on those structures, with hybrids only where the slab has a gap. A lower pose or path may exist, and only a few sorts of first reaction were searched.", "known_errors": "Such calculations failed our test of whether they predict a measured selectivity. A kinetic rule, which we fixed beforehand, turned their energies into a call of growth on one surface, on the other, or with no selectivity. It was right for 22 of 50 published cases (44%), where always saying “no selectivity” is right for 25. Of the 25 selective cases it got 6 and had 3 backwards, and it called 9 of the other 25 selective. Where all the functionals agreed it was right for 19 of 38. On 24 further cases it got 11, as does that same guess. This tests the slabs, the energies and that rule together, and says nothing of any one energy's accuracy. The simpler comparisons of rates that are given here weren't tested themselves, and neither they nor the methods' agreement should be read as a forecast of whether or where a film grows. Each surface is one small, ideal patch, which is taken to stay as it is. A rate is that of the most reactive site that was found, however scarce, so a face with few such sites can seem as reactive as one with many. Steps, grain boundaries, dirt, later reactions, the precursor's decomposition in the gas and the growth of nuclei are left out, so a ratio of first steps' rates isn't a film's selectivity. This method's transition states missed our check against measurements: r²SCAN+rVV10 put 18 of 19, mostly of small molecules on silicon and metals, lower against the gas than experiments do, and was off by 0.38 eV on average (76% of their mean size, or 3.7 decades in a rate at 250 °C), and rev-vdW-DF2 by 0.30 eV (59%). A second check judged r²SCAN+rVV10's mean errors by pass marks that we fixed beforehand. Its measurements are mostly of small molecules, and its desorptions mostly of weakly bound ones, near 200 K. The 55 free-energy barriers to desorption from metals were 22% off, mostly too high, which passes, but is no better than guessing one value for all (rev-vdW-DF2 was 30% off, mostly too low, and misses). Without Au and Ag r²SCAN+rVV10's error is 32%, which would miss. The 31 on bare oxides and graphite were 18% off, which passes (rev-vdW-DF2 was 29% off, and misses). The 20 prefactors of desorption were 1.5 decades off, mostly too high, which only just passes, but is no better than guessing one value for all. The 16 free-energy barriers to a first reaction on metals were 26% off, mostly too low, which misses (rev-vdW-DF2 was 26% off, mostly too low, and misses). The 14 free-energy barriers to a layer's decomposition on metals were 51% off, mostly too high, which misses, and is no better than guessing one value for all (rev-vdW-DF2 was 50% off, and misses). The worst was four times too high, in a perfect layer that left its fragments no free site, and 3 more layers gave no value. The 10 chances that a precursor reacts at a collision were 4.2 decades off, too high in 8, which misses, and is no better than guessing one value for all (rev-vdW-DF2 was 4.0 decades off, too high in 8, and misses). About half of those references are our estimates from the dose that saturates a face, whereas the calculation is for its best site. The 12 chances that H₂ or CH₄ reacts at a collision with a metal were 1.6 decades off, too high in 12, which passes (rev-vdW-DF2 was 1.0 decades off, too high in 10, and passes). The 43 full layers' densities were 27% off, which misses. On metals the outcome was right for 42 of 43 molecules that react on heating, and 18 of 27 that leave whole, which misses. Another 5 of its slowest cases hadn't ended. No rate was checked for a precursor of Mo, Ru or Hf, on a native oxide, or for any precursor on a layer. The SiOCH slab may not be in its lowest form. ", "definitions": "Energies are electronic ones, in eV, with no zero-point term. A binding energy, a top and a reaction energy count from the surface and the molecule apart, and are negative where they lie lower. A reaction's top is its highest saddle, or what stands in for one, and its products may lie higher still. Its barrier is that top above the whole molecule's bound state, as it's given. No barrier was searched between that state and the gas or a path's start, so the desorption barrier is taken as the binding's size. A reaction's values are those of the site where its path was followed, and its product may lie lower at another. A table of the fastest reaction's rates takes each method's own fastest at each temperature. A star marks what is bound to the surface, and ·H a molecule or ligand that has taken up a hydrogen.", "rates": {"about": "Rates are by transition-state theory, from each named method's energies on r²SCAN+rVV10's structures, with a value for each temperature. The spread is the range of the methods' logarithms. rev-vdW-DF2 and optB88-vdW are close kin, so their agreement shows little. Gases are ideal, with their translation, rigid rotation, symmetry number and spin. Calculated vibrations are r²SCAN+rVV10's harmonic ones, of the whole molecule and of the surface's light atoms that it engages. A small imaginary one counts as real, and any under 50 cm⁻¹ is raised to that. Estimated vibrations come from a rule of ours, which turns a gas's rigid motions into soft vibrations and is fitted to calculated ones, so their prefactors are only typical ones. On 919 calculated states, most of them outside that fit, it misses the free energy's thermal part by 12% on average (about 13-fold in a rate at 280 °C), and by far more with bulky ligands, so it's shifted to match a like calculated state where there is one. Every site is taken to cover 0.2 nm², to match the calculated one, to ignore its neighbours and to trap each molecule that strikes it while it's empty. Desorption follows from that by detailed balance. “At once” marks a constant over kT/h, about 10¹³ s⁻¹, where this theory fails and no spread is given. A reaction's rate is how fast an unreacted site is converted for good, if that were its only reaction. A product can fall back until its by-product leaves, or until a further step uses it up, which is assumed to take a second. Only the time that a site spends unreacted is counted, so a rate can exceed that step's. The rate includes the wait for a molecule, so it can't exceed the collisions, and methods that all reach that limit may still differ on the barrier. Tunnelling, other conformers and a weakly bound molecule's free gliding are left out, so the spread isn't the whole error. These are single steps on an ideal face, and not rates of growth.", "celsius": [400, 500, 600], "pressures_Pa": {"precursor": 10}}, "surfaces": {"bare Si": {"is": "bare Si(100), with buckled dimers (p(2×2))", "note": "The p(2×2) buckling stands in for the real face's closely related c(4×2).", "slab's_band_edges_from_the_vacuum_eV": {"r²SCAN+rVV10": {"highest_filled": -5.35, "lowest_empty": -4.9}, "HSE06-D3(BJ)": {"highest_filled": -5.51, "lowest_empty": -4.7}}}, "SiOCH": {"is": "methylated amorphous SiO₂ (a model of SiOCH), with 2.8 Si–CH₃ and 1.4 OH per nm²", "note": "This is one patch of 1.5 nm² of one glass, whose sites differ from each other and from other patches'. It has strained small rings, and hollows about 5 Å deep. Its methyls are all on top, where a real low-k film also has them inside, and often pores.", "slab's_band_edges_from_the_vacuum_eV": {"r²SCAN+rVV10": {"highest_filled": -7.73, "lowest_empty": -1.43}, "HSE06-D3(BJ)": {"highest_filled": -8.57, "lowest_empty": -1.24}}}}, "precursor_on_the_clean_surfaces": {"bare Si": {"cell": "1.18 nm², 72 atoms before the gas, 2×2 k-points and 510 eV", "doubts": ["Scissions were searched for within a row of dimers. One across the trough between two rows is given only if a pose fell that way, and its top might be lower, as one molecule's was by 0.25 eV."], "whole_molecule": {"held_by": "no bond or hydrogen bond, going by distances", "shortest_distances_Å": {"its Cl to the face's Si": 3.05}, "binding_energy_eV": {"r²SCAN+rVV10": -0.42, "rev-vdW-DF2": -0.43, "optB88-vdW": -0.54, "HSE06-D3(BJ)": -0.61, "spread": "0.19 eV (45%)"}, "vibrations": "calculated", "desorption": {"log10_rate_constant_per_second": {"r²SCAN+rVV10": ["at once", "at once", "at once"], "rev-vdW-DF2": ["at once", "at once", "at once"], "optB88-vdW": [12.6, 13.0, 13.2], "HSE06-D3(BJ)": [12.0, 12.5, 12.8]}}}, "fastest_reaction_by_r²SCAN+rVV10_at_500_C": {"equation": "SiHCl₃ → SiHCl₂* + Cl* (one of its paths)", "sort": "scission of its Si–Cl bond", "lengths_at_its_top_Å": {"Si–Cl, parting": 2.16, "Si–Si, forming": 3.04, "Cl–Si, forming": 2.39}, "barrier_eV": {"r²SCAN+rVV10": 0.16, "rev-vdW-DF2": 0.2, "optB88-vdW": 0.24, "HSE06-D3(BJ)": 0.17, "spread": "0.08 eV (50%)"}, "top_eV": {"r²SCAN+rVV10": -0.26, "rev-vdW-DF2": -0.24, "optB88-vdW": -0.3, "HSE06-D3(BJ)": -0.44, "spread": "0.20 eV (77%)"}, "reaction_energy_eV": {"r²SCAN+rVV10": -2.45, "rev-vdW-DF2": -2.3, "optB88-vdW": -2.45, "HSE06-D3(BJ)": -2.66, "spread": "0.36 eV (15%)"}, "vibrations": "calculated", "log10_prefactor_per_second_at_500_C": 11.8}, "log10_rate_of_the_fastest_reaction_per_site_per_second": {"r²SCAN+rVV10": [1.4, 1.3, 1.0], "rev-vdW-DF2": [1.2, 1.1, 0.4], "optB88-vdW": [1.7, 1.5, 1.1], "HSE06-D3(BJ)": [2.8, 2.5, 2.1], "spread": [1.6, 1.4, 1.7]}, "other_reactions": [{"equation": "SiHCl₃ → SiHCl₂* + Cl* (one of its paths)", "r²SCAN+rVV10": {"top_eV": -0.18, "reaction_energy_eV": -2.43}}]}, "SiOCH": {"cell": "1.45 nm², 109 atoms before the gas, 1×1 k-points and 540 eV", "whole_molecule": {"held_by": "no bond or hydrogen bond, going by distances", "shortest_distances_Å": {"its Cl to the face's H": 2.7}, "bader_charge_of_the_bound_molecule_e": 0.01, "binding_energy_eV": {"r²SCAN+rVV10": -0.5, "rev-vdW-DF2": -0.46, "optB88-vdW": -0.65, "HSE06-D3(BJ)": -0.63, "ωB97M-V": -0.54, "spread": "0.19 eV (38%)"}, "vibrations": "calculated", "desorption": {"log10_rate_constant_per_second": {"r²SCAN+rVV10": [13.0, "at once", "at once"], "rev-vdW-DF2": ["at once", "at once", "at once"], "optB88-vdW": [11.9, 12.3, 12.7], "HSE06-D3(BJ)": [12.0, 12.5, 12.8], "ωB97M-V": [12.7, 13.0, "at once"]}}}, "fastest_reaction_by_r²SCAN+rVV10_at_500_C": {"equation": "O–H* + SiHCl₃ → O–SiHCl₂* + HCl", "doubts": ["Some of these results are doubtful; see the notes after them."], "sort": "exchange of its Cl with the face's O–H", "lengths_at_its_top_Å": {"O–H, parting": 1.03, "Si–Cl, parting": 2.42, "H–Cl, forming": 1.87, "Si–O, forming": 1.78}, "barrier_eV": {"r²SCAN+rVV10": 0.91, "rev-vdW-DF2": 0.91, "optB88-vdW": 0.96, "HSE06-D3(BJ)": 0.96, "ωB97M-V": 0.97, "spread": "0.06 eV (7%)"}, "top_eV": {"r²SCAN+rVV10": 0.42, "rev-vdW-DF2": 0.45, "optB88-vdW": 0.31, "HSE06-D3(BJ)": 0.33, "ωB97M-V": 0.43, "spread": "0.14 eV (33%)"}, "reaction_energy_with_the_by_product_in_the_gas_eV": {"r²SCAN+rVV10": -0.45, "rev-vdW-DF2": -0.42, "optB88-vdW": -0.54, "HSE06-D3(BJ)": -0.52, "ωB97M-V": -0.5, "spread": "0.12 eV (27%)"}, "desorption_barrier_of_the_by_product_eV": {"r²SCAN+rVV10": 0.23, "rev-vdW-DF2": 0.21, "optB88-vdW": 0.29, "HSE06-D3(BJ)": 0.26, "ωB97M-V": 0.24, "spread": "0.08 eV (35%)"}, "vibrations": "calculated", "log10_prefactor_per_second_at_500_C": 11.2, "notes_on_the_results": {"doubts": ["A stretch of its way has no located saddle, and a higher one may lie there."]}}, "log10_rate_of_the_fastest_reaction_per_site_per_second": {"r²SCAN+rVV10": [-4.0, -3.6, -3.2], "rev-vdW-DF2": [-4.3, -3.8, -3.4], "optB88-vdW": [-3.3, -2.9, -2.6], "HSE06-D3(BJ)": [-3.4, -3.0, -2.7], "ωB97M-V": [-4.1, -3.7, -3.3], "spread": [1.0, 0.9, 0.8]}, "other_reactions": [{"equation": "O–H* + SiHCl₃ → O–SiCl₃* + H₂", "r²SCAN+rVV10": {"top_eV": 1.11, "reaction_energy_with_the_by_product_in_the_gas_eV": -1.31}}]}}, "comparison": {"about": "These are calculated steps on ideal slabs, and no forecast of whether or where a film grows, even where the methods agree. A rule that we built on such steps called 22 of 50 published cases of selective deposition rightly (44%), where always saying “no selectivity” gets 25. What follows comes from the same states as the rates above. The precursor's uptake is how often an empty site gains it for at least a second. Where the bound molecule stays that long, every collision is assumed to count, less any that a calculated saddle before that state turns back. Otherwise it's the collisions times the chance of its likeliest reaction that leaves its central atom there. It has a range where a product can fall back or carry that atom off, or where the whole molecule, if it ignored its neighbours, would fill most sites but leaves within a second, as the further step that uses that state up takes a second or no time. Where r²SCAN+rVV10 has a by-product leave within that second, its calculated exit is the further step, and gives no range.", "log10_of_the_precursor's_uptake_on_bare Si_over_that_on_SiOCH": {"r²SCAN+rVV10": [5.5, 4.9, 4.2], "rev-vdW-DF2": [5.5, 4.9, 3.8], "optB88-vdW": [5.0, 4.4, 3.7], "HSE06-D3(BJ)": [6.2, 5.5, 4.8], "spread": [1.2, 1.1, 1.1]}, "at_500_C": "By r²SCAN+rVV10, on bare Si the precursor is taken up by reacting (SiHCl₃ → SiHCl₂* + Cl* (one of its paths)), at about 10^1 s⁻¹. On SiOCH the precursor is taken up by reacting (O–H* + SiHCl₃ → O–SiHCl₂* + HCl), at about 10^-4 s⁻¹. On SiOCH part of that reaction's way has no calculated top, so the rate may be too high. Its calculated uptake is at least tenfold faster on bare Si by all 4 methods."}, "run_times": {"about": "Measured hours of all the calculations that this pair draws on, most of which other records share. A card is a GPU.", "programs": ["dft", "dft", "PET-MAD-S 1.6.0", "simple-dftd3 1.7"], "r²SCAN+rVV10": {"core_hours": 103.54}, "rev-vdW-DF2": {"core_hours": 6.16}, "optB88-vdW": {"core_hours": 6.3}, "HSE06-D3(BJ)": {"core_hours": 21.07}, "ωB97M-V": {"core_hours": 22.74, "card_hours": 0.01}, "searches, and other runs": {"core_hours": 45.12, "card_hours": 0.07}}}